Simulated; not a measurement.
{"series": "Ti in place of the oxide's cation, in a stack of monoclinic HfO₂(010) between Mo(110) electrodes with 5.6 more O per nm², by its depth", "what_changes": "its depth", "about": "These values are gathered from the members' own records, and the series may have further members that aren't given here. A pair of members is compared in the methods that have both. The methods disagree on it if two put it in opposite orders, each by more than any stated margin, and it's otherwise too close to tell if one is within that margin. Signs are counted likewise. A percentage is null where the mean size is within the margin. Agreement between methods doesn't show that they're right.", "quantities": [{"quantity": "the formation energy at the electrode's Fermi level, with atoms from their elements, in eV", "methods_and_checks": ["Plane-wave PAW DFT, with waves that fade out about a cutoff of 510 eV and end at 561, a shifted 2×2×1 k-mesh and 0.2 eV of Gaussian smearing, extrapolated to none. The meta-GGA r²SCAN relaxed all the atoms, and so did the screened hybrid HSE06 for a defect that was put over 3.5 Å into the oxide. The other values, with the meta-GGA LAK's and the GGA PBEsol's, are single points on r²SCAN's structures. Each functional's last run had a search for lower electronic states, and a free spin unless a note says otherwise. A hybrid gives the oxide the widest gap of these, and is the least suited to the metal. Against 10 measured barriers for electrons, in stacks with stoichiometric interfaces, HSE06 was 1.34 eV off on average (42% of their size), mostly too low. That failed our check, as it did no better between like cases than predicting no change. Against 8 measured barriers for electrons, in stacks with oxidised interfaces, HSE06 was 0.80 eV off on average (25% of their size), mostly too low. That failed our check, as it did no better between like cases than predicting no change. A defect's shift of the barrier had the measured sign in 9 of 9 cases in HSE06, as a median over sites, though 7 of those medians were under 0.1 eV. No formation energy or size of a shift was checked. The cell is neutral, so any charge on the defect comes from the electrodes, whose Fermi level sets it. Every value is for this cell's 9.4 × 10¹³ defects per cm², with no correction to a lone defect. Inside the oxide that density favours smaller charges, lowers a positive defect's levels and raises a negative one's. No value has vibrations or temperature."], "members": [{"member": "3.2 Å from the electrode's outer plane at interface 1, in the monoclinic HfO₂, where Hf91 had seven O", "HSE06": 1.35, "LAK": 1.15, "r²SCAN": 1.36, "PBEsol": 1.28}, {"member": "10.5 Å from the electrode's outer plane at interface 2, in the monoclinic HfO₂, where Hf161 had seven O", "note": "Its charge state is −1 in HSE06.", "HSE06": 1.53, "LAK": 1.62, "r²SCAN": 1.79}], "agreement": {"margin": 0.05, "all methods": {"on_each_member's_sign": {"agree": 2, "disagree": 0}, "on_each_pair's_order": {"agree": 1, "disagree": 0}}, "LAK against HSE06": {"on_each_member's_sign": {"agree": 2, "disagree": 0}, "on_each_pair's_order": {"agree": 1, "disagree": 0}, "mean_difference": -0.055, "mean_absolute_difference_as_percent_of_the_mean_size": 10.1, "mean_absolute_difference_in_changes_between_members_as_percent_of_their_mean_size": 161.1}, "r²SCAN against HSE06": {"on_each_member's_sign": {"agree": 2, "disagree": 0}, "on_each_pair's_order": {"agree": 1, "disagree": 0}, "mean_difference": 0.135, "mean_absolute_difference_as_percent_of_the_mean_size": 9.4, "mean_absolute_difference_in_changes_between_members_as_percent_of_their_mean_size": 138.9}}}]}